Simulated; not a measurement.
{"formula": "ZrNi2Zn", "space_group": "Fm-3m", "property": "optical response and colour of a metal", "method": {"name": "r²SCAN", "program": "dft", "known_error": "In our tests on 21 metals, its reflectance near 633 nm missed the measured one by 4 percentage points in the median, but by 19 to 28 in copper, TiN and AuAl₂, and in an earlier test by 38 in VN."}, "notes": ["The spectrum is that of independent particles, without local fields or spin–orbit coupling. The free electrons' damping isn't calculated, but taken as 0.1 eV. The transitions between bands are smeared by 0.1 eV, and their lifetimes, which would smooth peaks and dips, are left out.", "A reflectance is a flat surface's at normal incidence, and the colour is that of its mirror reflection in daylight. They and ε are means over polarisations. The film is free-standing and has that mean ε, and the sunlight is AM1.5G. The sphere is far smaller than the wavelength, and a value for a range is a mean over photon energy. The dip is the lowest clear local minimum from 390 to 750 nm, and its place is only rough.", "The lowest plasmon is taken as the first energy at which ε₁ rises through zero with an ε₂ under 2, or under 5 if that zero is sharp. The strongest peak of energy loss can lie far higher. Over 8 eV ε₁ often grazes zero, so the plasmon can be many eV wide, and another zero could have counted. Its energy hasn't been tested against measurement."], "caution": "The crystal's structure or ground state is in some doubt; see the notes after the results.", "structure": {"cell": {"a": 6.049}, "sites": [["Zr", "4a", 0, 0, 0], ["Ni", "8c", 0.25, 0.25, 0.25], ["Zn", "4b", 0.5, 0.5, 0.5]], "relaxed_in": "r²SCAN", "starting_structure": "a calculated one from the Materials Project"}, "values": {"unscreened_plasma_energy_of_free_electrons_eV": 4.88, "lowest_plasmon_eV": 14.97, "interband_onset_eV": null, "reflectance_percent": {"450 nm": 43, "550 nm": 53, "633 nm": 47, "650 nm": 45}, "permittivity_at_633_nm": {"ε1": 6.2, "ε2": 18}, "dip_in_reflectance": {"wavelength_nm": 740, "reflectance_percent": 36}, "interband_ε2": {"0.5 eV": 85, "0.75 eV": 62, "1 eV": 18, "1.25 eV": 9.1, "1.5 eV": 7.7, "2 eV": 18, "3 eV": 14, "5 eV": 8.9}, "colour_CIELAB": {"L*": 76, "a*": -2, "b*": 7, "C*": 8}, "sunlight_absorbed_by_an_opaque_piece_percent": 42, "daylight_through_a_10_nm_film_percent": 27, "absorption_of_a_small_sphere_in_water_um2_per_um3": {"400 to 700 nm": 15, "700 to 1350 nm": 9.0}, "mean_interband_ε2_from_800_to_2500_nm": 32}, "ground_state": {"method": "r²SCAN", "program": "dft", "energy_above_hull_meV_per_atom": 39, "magnetic_order": "none"}, "notes_on_the_results": {"notes": ["The mean ε₁ first rises through zero at 1.61 eV, but with an ε₂ of 8.4 that is too damped to count as a plasmon. The lowest zero that is sharp, or has little loss, is the plasmon at 14.97 eV.", "Up to 8 eV, the mean ε₂ of the transitions between bands has local peaks of 19 at 2.1 eV, 17 at 4.5 eV and 6.3 at 6.8 eV. It is already over 1 at 0.3 eV, the lowest energy that is looked at, so no onset is given. A clear window, in which it stays under 1 just above the plasmon, is looked for only where the plasmon lies under 5 eV.", "Between 0.5 and 5 eV, a small sphere of it in water absorbs with its most prominent peak at 1.54 eV, where its cross-section for each volume is 20 μm² per μm³ and ε is −2.8 + 8.3i. By 5 eV that cross-section has risen further, to 60. The sphere's plasmon needs ε₁ near −3.5 and a small ε₂.", "The remaining notes are on the crystal's structure and ground state.", "The crystal lies 39 meV per atom above another structure of this formula, one built by analogy with a form of HfNi₂Zn, in space group P6_3/mmc."]}, "run_times": {"this_property": ["r²SCAN single point with independent-particle optics (4 atoms, 10×10×10 k-mesh, 65 bands, k·p interpolation between the k-points): 25 s on 4 vCPUs (AMD EPYC)."]}}